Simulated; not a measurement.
{"formula": "FrBiO2", "space_group": "C2/c", "property": "electric field gradients and quadrupole couplings", "method": {"name": "r²SCAN+rVV10", "program": "dft", "known_error": "In our tests on 74 crystals, 83 quadrupole couplings of various elements lay typically 10% from the measured ones, and within 25% four times in five, though small ones can be far off."}, "notes": ["The gradients are for atoms at rest. Vzz is the tensor's principal value of largest size. A coupling is the size of eQVzz/h, for the isotope's tabulated quadrupole moment Q (Stone, IAEA, INDC(NDS)-0833, 2021, and for Bi arXiv:2503.19488). The gradients are calculated with harder PAW data than usual, which can change the gradients at elements other than Bi by about a tenth.", "Spin–orbit coupling is left out, which can move the gradients at and beside Bi. In our tests it moved some heavy elements' by next to nothing, and Bi's in Bi₂Se₃ by over half.", "The remaining notes are on the crystal's structure and ground state.", "Nearly all the compounds of Fr from which the hull is built are copies of like elements' compounds, so a missing competing phase is likelier than usual.", "Without spin–orbit coupling, a wide gap in r²SCAN+rVV10 of an oxide of Bi is typically within about 10% of the measured edge of absorption."], "caution": "Some of these results are doubtful; see the notes after them.", "structure": {"cell": {"a": 8.284, "b": 9.459, "c": 5.95, "beta": 121.79}, "sites": [["Fr", "4e", 0, 0.1431, 0.25], ["Bi", "4e", 0, 0.5872, 0.25], ["O", "8f", 0.1738, 0.4478, 0.2033]], "relaxed_in": "r²SCAN+rVV10", "starting_structure": "a guess, made by putting other elements into another crystal's structure, with its cell estimated from like compounds, by learned potentials and a fit to DFT's volumes"}, "values": {"sites": {"Fr": {"Vzz_1e21_V_per_m2": 21.5, "asymmetry": 0.84}, "Bi": {"Vzz_1e21_V_per_m2": -64.1, "asymmetry": 0.87, "Vzz_axis": "along b", "isotope": "209Bi", "quadrupole_coupling_size_MHz": 654, "highest_NQR_line_MHz": 102}, "O": {"Vzz_1e21_V_per_m2": 8.25, "asymmetry": 0.42, "isotope": "17O", "quadrupole_coupling_size_MHz": 5.11, "highest_NQR_line_MHz": 1.48}}}, "ground_state": {"method": "r²SCAN+rVV10", "program": "dft", "energy_above_hull_meV_per_atom": 0, "magnetic_order": "none"}, "notes_on_the_results": {"notes": ["By Löwdin's projections, Bi's p orbital along the axis of Vzz holds 0.85 electrons, and the two across it 0.57 each on average. These counts move charge from anions to cations, so they compare only between sites with like neighbours, and to about 0.03 electron. In our tests such counts followed large changes of a gradient, but not always those of about 10%.", "Where the asymmetry is near 1, Vzz's sign and axis say little."]}, "run_times": {"this_property": ["r²SCAN+rVV10 single point with electric field gradients (8 atoms, 192 k-points, 800 eV cutoff): 86 s on 4 vCPUs (Intel Xeon).", "r²SCAN+rVV10 single point (8 atoms, 192 k-points): 58 s on 4 vCPUs (Intel Xeon).", "Together these used 9.6 vCPU-minutes."]}}